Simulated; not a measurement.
{"formula": "ZrPt2Al4", "space_group": "Pnma", "property": "optical response and colour of a metal", "method": {"name": "r²SCAN", "program": "dft", "known_error": "In our tests on 21 metals, its reflectance near 633 nm missed the measured one by 4 percentage points in the median, but by 19 to 28 in copper, TiN and AuAl₂, and in an earlier test by 38 in VN."}, "notes": ["The spectrum is that of independent particles, without local fields or spin–orbit coupling. The free electrons' damping isn't calculated, but taken as 0.1 eV. The transitions between bands are smeared by 0.1 eV, and their lifetimes, which would smooth peaks and dips, are left out.", "A reflectance is a flat surface's at normal incidence, and the colour is that of its mirror reflection in daylight. They and ε are means over polarisations. The film is free-standing and has that mean ε, and the sunlight is AM1.5G. The sphere is far smaller than the wavelength, and a value for a range is a mean over photon energy.", "The lowest plasmon is taken as the first energy at which ε₁ rises through zero with an ε₂ under 2, or under 5 if that zero is sharp. The strongest peak of energy loss can lie far higher. Over 8 eV ε₁ often grazes zero, so the plasmon can be many eV wide, and another zero could have counted. Its energy hasn't been tested against measurement."], "values": {"unscreened_plasma_energy_of_free_electrons_eV": 3.5, "least_unscreened_plasma_energy_over_polarisations_eV": 1.66, "polarisation_of_plasmon_and_onset": "along b", "lowest_plasmon_eV": 18.27, "interband_onset_eV": null, "reflectance_percent": {"450 nm": 49, "550 nm": 50, "633 nm": 50, "650 nm": 51}, "permittivity_at_633_nm": {"ε1": 4.2, "ε2": 20}, "interband_ε2": {"0.5 eV": 66, "0.75 eV": 38, "1 eV": 22, "1.25 eV": 18, "1.5 eV": 19, "2 eV": 19, "3 eV": 16, "5 eV": 8.0}, "colour_CIELAB": {"L*": 76, "a*": 0, "b*": 0, "C*": 0}, "sunlight_absorbed_by_an_opaque_piece_percent": 46, "daylight_through_a_10_nm_film_percent": 24, "width_of_hyperbolic_range_eV": 0.0, "absorption_of_a_small_sphere_in_water_um2_per_um3": {"400 to 700 nm": 13, "700 to 1350 nm": 6.1}, "mean_interband_ε2_from_800_to_2500_nm": 29}, "structure": {"cell": {"a": 16.778, "b": 4.171, "c": 6.614}, "sites": [["Zr", "4c", 0.1408, 0.25, 0.0099], ["Pt", "4c", 0.2157, 0.25, 0.5348], ["Pt", "4c", 0.4632, 0.25, 0.7451], ["Al", "4c", 0.0675, 0.25, 0.4794], ["Al", "4c", 0.3061, 0.25, 0.2357], ["Al", "4c", 0.3156, 0.25, 0.8237], ["Al", "4c", 0.4654, 0.25, 0.3609]], "relaxed_in": "r²SCAN", "starting_structure": "a calculated one from the Alexandria database"}, "ground_state": {"method": "r²SCAN", "program": "dft", "energy_above_hull_meV_per_atom": 32, "magnetic_order": "none"}, "notes_on_the_results": {"notes": ["The free electrons' plasma energy is 3.50 eV (1.7 along a, 5.2 along b and 2.6 along c). The plasmon is given for light polarised along b, where the crystal conducts best. That polarisation's ε₁ first rises through zero at 1.65 eV, but with an ε₂ of 16 that is too damped to count as a plasmon. The lowest zero that is sharp, or has little loss, is the plasmon at 18.27 eV.", "For light polarised along b, the ε₂ of the transitions between bands is already over 1 at 0.3 eV, the lowest energy that is looked at, so no onset is given. A clear window, in which it stays under 1 just above the plasmon, is looked for only where the plasmon lies under 5 eV.", "At 633 nm, depending on the polarisation, it reflects 51% along a, 45% along b and 54% along c, a contrast of 9 points.", "The absorption of a small sphere of it in water has no strong, clear peak between 0.5 and 5 eV, but rises to 62 μm² per μm³ by 5 eV. The sphere's plasmon needs ε₁ near −3.5 and a small ε₂.", "From 3.04 eV to 4.52 eV, ε₁ is negative for one polarisation and positive for another, and that is the widest of several such stretches. But to count as hyperbolic it has to be larger in size than ε₂ in both, and no such range is 0.05 eV wide. Within that stretch it comes nearest at 3.23 eV, where ε is 2.0 + 13i along a, −0.11 + 14i along b and −2.9 + 19i along c."]}, "run_times": {"this_property": ["r²SCAN single point with independent-particle optics (28 atoms, 140 k-points, 70-point k-mesh for the optics, 321 bands, k·p interpolation between the k-points): 3.0 min on 16 vCPUs (Intel Xeon)."]}}